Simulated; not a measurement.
{"material": "amorphous Al₆₅La₂₅Sr₁₀ oxide", "nominal_atomic_percent": {"Al": 26.53, "La": 10.2, "O": 59.18, "Sr": 4.08}, "how_its_cells_were_made": "The learned potential PET-MAD-S 1.6 cooled 6 melts of about 98 atoms (starting temperature 3500 to 4100 K) at 78 to 89 K/ps, with its pressure corrected to DFT's, to 45% of their starting temperature, and then to 300 K in a few ps. VASP, in r²SCAN+rVV10 without spin, then relaxed each glass's atoms and volume at 0 K. Springs kept the hot anions from pairing. So fast a quench leaves more disorder than a real glass has, and the composition may really crystallise or unmix.", "cell": "Number 4 of 6. One cell's values scatter about the glass's.", "atoms_in_the_cell": {"Al": 26, "La": 10, "O": 58, "Sr": 4}, "structure": {"method": "A learned potential's quench, last relaxed in r²SCAN+rVV10 by our DFT code.", "cubic_cell_side_angstrom": 10.975, "positions_angstrom": {"Al": [[9.96, 4.07, 1.08], [4.53, 3.35, 8.21], [3.51, 2.23, 10.76], [1.33, 4.76, 10.31], [5.21, 2.94, 2.34], [2.81, 7.8, 0.96], [7.69, 6.37, 0.13], [6.58, 10.94, 10.44], [7.99, 0.52, 1.9], [8.33, 3.23, 3.45], [9.99, 2.52, 9.52], [4.99, 0.17, 8.53], [1.69, 2.26, 8.52], [3.65, 10.21, 0.47], [1.03, 2.0, 4.26], [4.43, 5.01, 10.94], [2.66, 0.29, 6.13], [10.08, 3.71, 5.74], [2.93, 1.05, 2.82], [10.62, 0.81, 7.28], [7.18, 7.29, 5.38], [5.7, 9.99, 6.16], [5.69, 0.12, 3.9], [8.96, 9.1, 0.41], [10.21, 6.87, 5.85], [0.95, 10.17, 4.11]], "La": [[6.16, 8.07, 2.21], [8.86, 10.33, 4.58], [5.23, 7.09, 8.47], [1.86, 5.37, 6.85], [9.54, 5.68, 8.75], [7.63, 2.04, 6.99], [5.46, 4.68, 4.97], [2.04, 4.73, 3.08], [10.51, 7.01, 2.78], [0.48, 0.17, 0.4]], "O": [[2.63, 1.32, 4.7], [10.34, 9.1, 10.35], [6.04, 6.89, 4.07], [0.5, 4.93, 0.89], [2.82, 3.38, 7.75], [6.56, 0.5, 5.42], [10.21, 5.22, 6.56], [8.46, 7.58, 1.27], [2.24, 9.25, 10.92], [4.16, 8.88, 1.54], [5.64, 3.27, 6.88], [2.85, 3.97, 10.69], [6.48, 6.33, 6.66], [9.55, 4.28, 2.74], [10.65, 9.05, 3.71], [7.72, 6.95, 9.45], [6.05, 5.93, 0.6], [5.04, 4.71, 9.25], [0.01, 0.64, 4.59], [7.2, 8.97, 5.8], [10.15, 7.73, 7.36], [6.91, 10.36, 2.82], [3.5, 6.53, 10.95], [6.7, 3.54, 2.95], [8.42, 3.55, 5.17], [0.67, 6.63, 4.85], [9.88, 2.48, 0.31], [3.3, 5.43, 5.1], [4.89, 3.23, 0.65], [8.79, 5.02, 0.13], [6.98, 1.15, 0.66], [1.88, 9.77, 5.57], [3.39, 0.88, 1.03], [2.05, 1.44, 10.01], [10.14, 2.42, 6.87], [0.92, 6.07, 9.22], [8.6, 3.34, 8.82], [1.43, 0.94, 7.29], [8.56, 1.51, 3.2], [4.8, 9.74, 4.61], [4.19, 0.21, 6.95], [4.86, 10.45, 10.21], [8.84, 7.08, 4.76], [1.64, 2.32, 2.61], [1.92, 10.54, 2.7], [4.54, 1.9, 9.25], [0.49, 3.5, 9.19], [5.63, 9.41, 7.85], [6.78, 0.61, 8.8], [7.41, 9.48, 10.7], [10.42, 0.88, 9.08], [4.11, 4.09, 3.02], [9.27, 10.85, 6.77], [1.92, 7.15, 2.32], [3.14, 7.22, 7.43], [0.63, 3.58, 4.87], [4.76, 1.37, 3.09], [9.34, 10.45, 1.48]], "Sr": [[3.15, 7.88, 4.76], [1.22, 8.41, 8.72], [7.03, 3.31, 10.58], [8.3, 9.2, 8.25]]}}, "density": {"method": "The volume that VASP's r²SCAN+rVV10 gave after the learned potential's quench.", "known_error": "It was 4% from the measured density (root mean square) in 45 oxide glasses and dense films.", "g_per_cm3": 4.23}, "thermal_conductivity": {"method": "Calculated by the harmonic theory of Allen and Feldman, in r²SCAN+rVV10 without spin, by our plane-wave PAW DFT code. That relaxed the cell's atoms again at its volume, to 0.003 eV/Å, and found its force constants by perturbation theory, at 500 eV and Γ. They were interpolated to 4×4×4 wavevectors, with the long-ranged forces of the Born charges. A mode's diffusivity sums its couplings to the others by the heat flux, and we gave that sum's delta function a Gaussian's standard deviation of 1.2 meV, which is four spacings of the lower half of the modes. The modes have Bose–Einstein statistics, and the structure is frozen at every temperature. Anharmonicity, the long free paths of sound waves, any electrons' heat and a film's interfaces are left out.", "known_error": "It usually reads low, and it failed its check on films. For about 55 bulk oxide glasses at room temperature, it gave a median 0.8 of the measured value, and 0.65 to 1.1 for eight in ten. About a quarter of those were measured as diffusivities, which we multiplied by our own heat capacities. For 19 oxide and nitride films the median was 0.8 too, but that range was 0.5 to 1.6, and it predicted the changes between one laboratory's films no better than assuming none. In–Zn and In–Ga–Zn oxides read 0.45 to 0.75, and no oxide of Hf or Zr could be checked. Other temperatures are nearly unchecked, and the cold values can be much lower still, as Si₃N₄'s was at 100 K.", "at_300_k_w_per_m_k": 0.863, "along_x_y_and_z_at_300_k_w_per_m_k": [0.901, 0.836, 0.851], "by_temperature_w_per_m_k": {"100 K": 0.415, "150 K": 0.588, "200 K": 0.711, "250 K": 0.799, "300 K": 0.863, "400 K": 0.944, "500 K": 0.99, "600 K": 1.02}}, "dielectric_response": {"method": "Perturbation theory in r²SCAN+rVV10 by our DFT code, on a shifted 2×2×2 mesh, with the ions' part from the harmonic modes at Γ. One soft mode can dominate that part in a cell.", "known_error": "These weren't themselves checked against measurements. In 356 oxide cells both constants were a median 2% above those of a method in VASP, whose static constant erred by about 25% against measured oxides. That one was 1.6 to 1.8 times too high for five of nine films with much La or Zr, and only 0.4 to 0.6 of the four highest measured constants, those of Nb₂O₅, SrTa₂O₆, LaLuO₃ and a bismuth borate.", "electronic_dielectric_constant": 3.19, "static_dielectric_constant": 14.7, "mean_born_charges_e": {"Al": 2.65, "La": 3.94, "O": -2.04, "Sr": 2.48}}, "run_times": ["r²SCAN+rVV10 relaxation, perturbation theory with a field and Allen–Feldman sums in our DFT code (98 atoms): 415 s on 16 vCPUs (AMD EPYC)."]}